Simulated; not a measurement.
{"formula": "AlPSe4", "space_group": "P-42c", "property": "electronic permittivity and Born charges", "method": {"name": "HSE06 perturbation theory, with the ions held, on the structure from r²SCAN+rVV10", "program": "dft", "known_error": "In our tests of HSE06 on 19 crystals without moments, the electronic permittivity was typically 2% from the measured one, and at worst 35% too low."}, "notes": ["The indices and the reflectance, at normal incidence, hold well below the gap and above the vibrations, and the polarisability is by Clausius and Mossotti's relation. A single permittivity is a mean over directions, and the single index and the reflectance follow from the mean electronic permittivity. The principal indices are listed lowest first, and the birefringence is their spread.", "Tensors have x along a and y in the plane of a and b, and a Born tensor is that of the atom at its site's listed position, with a row for each direction of the field.", "The structure's stability wasn't tested in HSE06.", "The remaining notes are on the crystal's structure and ground state.", "The gap in r²SCAN+rVV10 is typically 20 to 30% too narrow, by our tests."], "values": {"electronic_permittivity": 5.19, "refractive_index": 2.28, "principal_refractive_indices": [2.276, 2.276, 2.281], "birefringence": 0.005, "reflectance_below_the_gap": 0.152, "electronic_polarisability_Å3_per_formula_unit": 23.0, "electronic_permittivity_tensor": [[5.18, 0, 0], [0, 5.18, 0], [0, 0, 5.2]], "born_charges_e": [{"site": "Al", "mean": 2.2, "tensor": [[3.68, 0, 0], [0, 0.97, 0], [0, 0, 1.94]]}, {"site": "P", "mean": 2.04, "tensor": [[3.82, 0, 0], [0, 0.74, 0], [0, 0, 1.57]]}, {"site": "Se", "mean": -1.06, "tensor": [[-0.62, -0.11, -0.09], [-0.07, -1.69, 0.06], [0.11, 0.18, -0.88]]}]}, "structure": {"cell": {"a": 6.046, "c": 9.042}, "sites": [["Al", "2a", 0, 0, 0.25], ["P", "2b", 0.5, 0, 0.25], ["Se", "8n", 0.2048, 0.271, 0.6134]], "relaxed_in": "r²SCAN+rVV10", "starting_structure": "a guess, made by putting other elements into another crystal's structure, and relaxing or resizing it with learned potentials"}, "ground_state": {"method": "r²SCAN+rVV10", "program": "dft", "energy_above_hull_meV_per_atom": 0, "magnetic_order": "none"}, "run_times": {"this_property": ["HSE06 single point (12 atoms, 18 k-points): 11 s on 16 vCPUs (AMD EPYC).", "HSE06 DFPT permittivity and Born charges with their ground state (12 atoms, 18 k-points, further k-points of its own for the field's response): 61 s on 16 vCPUs (AMD EPYC).", "Together these used 19 vCPU-minutes."]}}